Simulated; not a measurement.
{"formula": "Ti3Pd2In3", "space_group": "Immm", "property": "Bader charges", "method": {"name": "r²SCAN, with Bader's analysis of the density", "program": "our DFT code", "known_error": "In our tests on over 100 crystals, our DFT code's and VASP's mean charges of an element differed by 0.01 e in the median, and by about 0.3 e at most, in perchlorates, where our DFT code's match a calculation with all the electrons."}, "notes": ["Sites are numbered by element in the order of the structure's list, and are given only where an element's atoms differ by 0.05 e or more.", "A Bader charge is not an oxidation state: in a salt it's usually smaller, and in an alloy it also counts how the atoms share the space.", "Our own script averages the atoms' charges, and gives any maximum of the density on a bond between two like atoms of a non-metal or metalloid to those atoms.", "Electrons between the atoms, as in an electride, count as an atom's unless the density has a maximum there.", "The remaining notes are on the crystal's structure and ground state.", "r²SCAN can give a metal moments that are too large, or that the real one lacks, and can choose the wrong order."], "structure": {"cell": {"a": 4.261, "b": 4.322, "c": 15.567}, "sites": [["Ti", "2a", 0, 0, 0], ["Ti", "4j", 0.5, 0, 0.1353], ["Pd", "4i", 0, 0, 0.2478], ["In", "2c", 0.5, 0.5, 0], ["In", "4j", 0.5, 0, 0.3633]], "relaxed_in": "r²SCAN", "starting_structure": "a calculated one from the Alexandria database"}, "values": {"mean_charges_e": {"Ti": 1.08, "Pd": -0.91, "In": -0.48}, "charges_of_unlike_sites_e": {"Ti1": 0.88, "Ti2": 1.18, "In1": -0.85, "In2": -0.29}, "mean_basin_volumes_Å3": {"Ti": 12.9, "Pd": 19.4, "In": 22.0}}, "ground_state": {"method": "r²SCAN", "program": "our DFT code", "energy_above_hull_meV_per_atom": 24, "magnetic_order": "antiferromagnetic"}, "notes_on_the_results": {"notes": ["The remaining notes are on the crystal's structure and ground state.", "The crystal lies 24 meV per atom above another structure of this formula, one from OQMD in space group P-62m."]}, "run_times": {"this_property": ["Our DFT code, r²SCAN single point with Bader charges (16 atoms, 400 k-points, spin-polarised): 2.0 min on 16 vCPUs (Intel Xeon)."]}}